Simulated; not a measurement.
{"formula": "Ca3(SeO4)(TeO3)2", "space_group": "P2_1", "property": "phonon spectrum", "method": {"name": "harmonic phonons by finite displacements in r²SCAN", "program": "The DFT code for the forces and phonopy 4.13 for the interpolation, with our own scripts for the force constants and sums", "known_error": "In our tests of r²SCAN on insulators without moments, the highest optical frequency at Γ, without any longitudinal shift, was typically 1.3% from the measured one (91 crystals) and the entropy at 298 K 1.2% (62), with nine in ten within about 6 and 4%, but one soft polar mode was 30% too low."}, "notes": ["The force constants are from frozen waves at 8 distinct wavevectors, on a superlattice that is at least 11 Å across.", "The LO–TO splitting is from Born charges and ε∞ found by perturbation theory with r²SCAN.", "The optical frequencies at Γ are without the shift of the longitudinal modes.", "The sums over the modes are given whether or not the crystal survives to each temperature, and leave out anharmonicity and thermal expansion.", "An instability between the calculated wavevectors could be missed, as could a weak one to a uniform strain.", "The Debye temperature is that of a Debye spectrum with the same mean frequency, and can lie far from the usual one, which rests on the sound waves.", "Wavevectors q are in the reciprocal axes of the conventional cell.", "The values leave out spin–orbit coupling.", "The remaining notes are on the crystal's structure and ground state.", "The gap in r²SCAN is typically 20 to 30% too narrow, by our tests."], "caution": "Some of these results are doubtful; see the notes after them.", "values": {"has_imaginary_modes": false, "highest_frequency_cm-1": 903, "optical_frequencies_at_gamma_cm-1": [59, 60, 64, 70, 72, 75, 76, 79, 82, 91, 97, 98, 105, 106, 112, 118, 128, 129, 134, 145, 149, 149, 153, 154, 155, 165, 167, 174, 175, 179, 183, 183, 189, 194, 199, 204, 220, 221, 225, 226, 226, 233, 242, 244, 252, 256, 266, 266, 278, 309, 318, 325, 326, 341, 347, 351, 352, 355, 360, 382, 386, 388, 399, 406, 406, 409, 413, 419, 425, 437, 438, 450, 454, 662, 666, 689, 689, 713, 726, 742, 762, 787, 791, 794, 804, 841, 843, 856, 860, 867, 868, 872, 881], "highest_longitudinal_frequency_at_gamma_cm-1": 903, "frequencies_at_zone_boundary_cm-1": {"q = (1/2, 0, 1/2)": [25, 33, 40, 50, 57, 61, 65, 66, 76, 81, 82, 87, 91, 93, 99, 104, 112, 115, 122, 125, 127, 131, 142, 146, 148, 154, 158, 162, 165, 169, 173, 174, 177, 183, 188, 194, 198, 200, 210, 214, 222, 225, 225, 229, 235, 236, 244, 248, 262, 263, 278, 290, 307, 307, 326, 328, 343, 346, 350, 354, 364, 365, 388, 392, 396, 401, 403, 406, 412, 419, 422, 432, 439, 444, 447, 458, 662, 669, 688, 691, 734, 738, 739, 753, 792, 793, 798, 800, 843, 844, 855, 861, 863, 870, 880, 902], "q = (1/2, 0, 0)": [31, 31, 44, 54, 62, 63, 65, 71, 73, 79, 79, 88, 88, 93, 97, 102, 107, 120, 121, 124, 130, 131, 140, 144, 148, 150, 159, 159, 162, 164, 175, 178, 182, 184, 187, 190, 191, 203, 209, 211, 223, 223, 226, 230, 233, 241, 250, 259, 265, 268, 270, 276, 309, 314, 325, 329, 342, 346, 352, 353, 369, 377, 385, 385, 392, 400, 404, 410, 413, 415, 420, 432, 437, 438, 451, 461, 662, 669, 689, 691, 713, 726, 758, 762, 786, 790, 803, 805, 842, 844, 857, 860, 863, 868, 889, 891], "q = (0, 0, 1/2)": [35, 39, 39, 45, 62, 64, 64, 72, 73, 81, 86, 86, 92, 95, 99, 102, 108, 112, 120, 122, 127, 131, 138, 144, 153, 153, 160, 160, 165, 167, 167, 180, 181, 183, 189, 192, 195, 199, 206, 218, 224, 225, 225, 233, 235, 237, 247, 250, 260, 262, 275, 293, 306, 314, 328, 329, 345, 346, 348, 351, 356, 361, 386, 387, 399, 400, 407, 408, 413, 415, 422, 432, 439, 441, 445, 461, 662, 667, 689, 690, 734, 735, 746, 775, 791, 792, 799, 800, 844, 845, 860, 860, 867, 869, 883, 894], "q = (0, 1/2, 0)": [58, 58, 64, 64, 73, 73, 80, 80, 87, 87, 98, 98, 102, 102, 107, 107, 111, 111, 120, 120, 128, 128, 138, 138, 146, 146, 155, 155, 163, 163, 171, 171, 180, 180, 193, 193, 206, 206, 219, 219, 227, 227, 238, 238, 246, 246, 255, 255, 274, 274, 283, 283, 298, 298, 326, 326, 343, 343, 347, 347, 358, 358, 378, 378, 396, 396, 407, 407, 413, 413, 429, 429, 439, 439, 452, 452, 684, 684, 706, 706, 727, 727, 750, 750, 787, 787, 793, 793, 850, 850, 855, 855, 868, 868, 885, 885], "q = (1/2, 1/2, 1/2)": [60, 60, 67, 67, 71, 71, 76, 76, 89, 89, 98, 98, 101, 101, 105, 105, 112, 112, 120, 120, 125, 125, 136, 136, 148, 148, 154, 154, 162, 162, 175, 175, 190, 190, 191, 191, 204, 204, 209, 209, 225, 225, 237, 237, 250, 250, 254, 254, 273, 273, 281, 281, 308, 308, 323, 323, 343, 343, 347, 347, 362, 362, 377, 377, 394, 394, 408, 408, 414, 414, 426, 426, 440, 440, 449, 449, 685, 685, 710, 710, 722, 722, 752, 752, 788, 788, 794, 794, 849, 849, 856, 856, 868, 868, 884, 884], "q = (1/2, 1/2, 0)": [62, 62, 67, 67, 71, 71, 80, 80, 88, 88, 94, 94, 99, 99, 109, 109, 113, 113, 116, 116, 129, 129, 136, 136, 143, 143, 156, 156, 161, 161, 177, 177, 187, 187, 193, 193, 201, 201, 208, 208, 228, 228, 238, 238, 248, 248, 254, 254, 277, 277, 286, 286, 304, 304, 322, 322, 343, 343, 347, 347, 364, 364, 378, 378, 391, 391, 408, 408, 415, 415, 427, 427, 439, 439, 449, 449, 684, 684, 706, 706, 728, 728, 749, 749, 786, 786, 798, 798, 849, 849, 854, 854, 872, 872, 882, 882], "q = (0, 1/2, 1/2)": [64, 64, 66, 66, 69, 69, 79, 79, 90, 90, 97, 97, 102, 102, 106, 106, 114, 114, 119, 119, 125, 125, 136, 136, 141, 141, 150, 150, 166, 166, 175, 175, 182, 182, 196, 196, 206, 206, 209, 209, 228, 228, 239, 239, 252, 252, 255, 255, 276, 276, 280, 280, 300, 300, 326, 326, 341, 341, 348, 348, 358, 358, 378, 378, 397, 397, 405, 405, 413, 413, 428, 428, 441, 441, 450, 450, 685, 685, 710, 710, 721, 721, 753, 753, 786, 786, 796, 796, 848, 848, 856, 856, 867, 867, 886, 886]}, "dispersion_cm-1": {"(ζ, 0, 0)": {"ζ = 0": [0, 0, 0, 59, 60, 64, 70, 72, 75, 76, 79, 82, 91, 97, 99, 105, 106, "…", 857, 860, 868, 868, 881, 894], "ζ = 1/4*": [12, 23, 34, 55, 61, 64, 67, 70, 74, 77, 80, 85, 92, 96, 100, "…", 860, 864, 871, 884, 893], "ζ = 1/2": [31, 31, 44, 54, 61, 63, 65, 71, 73, 79, 79, 88, 89, 93, 97, "…", 860, 863, 868, 889, 891]}, "(0, ζ, 0)": {"ζ = 0": [0, 0, 0, 60, 60, 66, 70, 73, 75, 76, 79, 82, 91, 98, 101, 105, 106, "…", 866, 867, 872, 881, 891], "ζ = 1/4*": [17, 42, 59, 66, 68, 70, 75, 76, 81, 88, 88, 94, 96, 99, 102, "…", 860, 868, 875, 876, 890], "ζ = 1/2": [58, 58, 64, 64, 73, 73, 80, 80, 87, 87, 98, 98, 102, 102, 107, 107, 111, 111, 120, 120, 129, 129, 138, 138, 146, 146, 155, 155, 163, 163, "…", 793, 793, 850, 850, 855, 855, 868, 868, 885, 885]}, "(0, 0, ζ)": {"ζ = 0": [0, 0, 0, 59, 60, 64, 70, 72, 76, 77, 79, 82, 92, 97, 99, 105, 109, "…", 861, 868, 869, 881, 894], "ζ = 1/4*": [18, 21, 38, 54, 58, 62, 66, 72, 74, 79, 83, 88, 92, 94, 101, "…", 861, 867, 869, 882, 894], "ζ = 1/2": [35, 39, 39, 45, 62, 64, 64, 72, 73, 81, 86, 86, 92, 95, 99, "…", 860, 860, 867, 869, 883, 894]}}, "density_of_states": {"bin_width_cm-1": 50, "percent_of_modes": [2, 12, 12, 12, 10, 6, 7, 7, 9, 1, 0, 0, 0, 3, 4, 5, 2, 6, 0]}, "mean_frequency_cm-1": 345, "mean_frequency_by_element_cm-1": {"Ca": 211, "Te": 186, "Se": 332, "O": 418}, "debye_temperature_of_the_mean_frequency_K": 662, "widest_gap_cm-1": 200, "branch_groups": [{"branches": 56, "range_cm-1": [0, 330], "kinetic_energy_percent": {"O": 45, "Ca": 30, "Te": 18}}, {"branches": 20, "range_cm-1": [339, 462], "kinetic_energy_percent": {"O": 84}}, {"branches": 12, "range_cm-1": [662, 805], "kinetic_energy_percent": {"O": 91}}, {"branches": 8, "range_cm-1": [841, 903], "kinetic_energy_percent": {"O": 85, "Se": 15}}], "zero_point_energy_meV_per_atom": 64.1, "vibrational_free_energy_meV_per_atom": {"50 K": 64, "100 K": 61, "200 K": 49, "298 K": 29, "600 K": -69, "1000 K": -254}, "vibrational_entropy_J_per_K_mol_atoms": {"50 K": 2.3, "100 K": 7.1, "200 K": 16.1, "298 K": 23.2, "600 K": 38.1, "1000 K": 50.2}, "isochoric_heat_capacity_J_per_K_mol_atoms": {"50 K": 4.4, "100 K": 9.8, "200 K": 16.0, "298 K": 19.3, "600 K": 23.0, "1000 K": 24.2}, "isochoric_specific_heat_at_298_K_J_per_g_K": 0.502, "mean_on_site_force_constant_N_per_m": {"Ca": 123, "Te": 530, "Se": 934, "O": 231}, "rms_displacement_along_one_axis_at_298_K_Å": null, "rms_displacement_along_one_axis_at_0_K_Å": null, "rms_displacement_by_axis_at_298_K_Å": null}, "structure": {"cell": {"a": 8.39, "b": 5.62, "c": 11.168, "beta": 108.38}, "sites": [["Ca", "2a", 0.0094, 0, 0.1328], ["Ca", "2a", 0.0405, 0.4331, 0.3934], ["Ca", "2a", 0.3239, 0.4759, 0.1996], ["Te", "2a", 0.2649, 0.9856, 0.952], ["Te", "2a", 0.2945, 0.9595, 0.4346], ["Se", "2a", 0.3498, 0.4757, 0.7196], ["O", "2a", 0.0863, 0.8832, 0.8157], ["O", "2a", 0.123, 0.063, 0.4944], ["O", "2a", 0.1607, 0.2282, 0.0181], ["O", "2a", 0.1787, 0.7299, 0.3176], ["O", "2a", 0.2134, 0.3708, 0.7843], ["O", "2a", 0.2139, 0.753, 0.0541], ["O", "2a", 0.252, 0.5935, 0.5806], ["O", "2a", 0.2411, 0.2015, 0.3126], ["O", "2a", 0.4662, 0.6826, 0.8113], ["O", "2a", 0.4688, 0.2561, 0.6997]], "relaxed_in": "r²SCAN", "starting_structure": "a calculated one from the Open Quantum Materials Database"}, "ground_state": {"method": "r²SCAN", "program": "dft", "energy_above_hull_meV_per_atom": 21, "magnetic_order": "none"}, "notes_on_the_results": {"notes": ["No mode is imaginary at the wavevectors that were calculated. Between them the interpolation dips to 11i cm⁻¹ in a few modes, which is probably its own error. Calculated directly at q = (0, 1/8, 0), where it gave 11i, the lowest mode is 9 cm⁻¹.", "The zone's boundary is listed only where a wave doubles the cell. The softest mode there has 40% of its kinetic energy on O, 38% on Te and 16% on Ca. O moves furthest.", "The displacements are unsettled and may be far off, and the sums at 50 to 200 K are less sure than the rest, since they rest on the longest waves, which the interpolation makes too soft.", "The dispersion's lines are in the reciprocal axes of the conventional cell, and run from Γ up to the wave that doubles the primitive cell. A point with * is interpolated, which is least sure for the lowest branches, and can make a real mode imaginary. At ζ = 0 the longitudinal modes have their shift for that direction. Here the interpolation may well make the lowest modes too soft. Only the lowest and the highest modes are listed, and … stands for the rest."]}, "run_times": {"this_property": ["r²SCAN single point (32 atoms, 32 k-points): 53 s on 4 vCPUs (AMD EPYC).", "r²SCAN single point, 481 runs: from 8 s (32 atoms, 32 k-points) to 6.7 min (256 atoms, 6 k-points) on 16 vCPUs, summing to 5.3 h.", "r²SCAN DFPT permittivity and Born charges with their ground state (32 atoms, 24 k-points, further k-points of its own for the field's response): 21 s on 16 vCPUs (AMD EPYC).", "phonopy, phonon spectrum and thermal properties from given force constants (32 atoms): 10 s on 4 vCPUs (AMD EPYC).", "phonopy, phonon density of states from given force constants (32 atoms): 4 s on 4 vCPUs (AMD EPYC).", "phonopy, phonon dispersion from given force constants (32 atoms): 2 s on 4 vCPUs (AMD EPYC).", "Together these used 86 vCPU-hours."]}}